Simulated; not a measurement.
{"material": "amorphous SiO₂/largely crystalline HfO₂ with an oxide layer of 50% Ba and 50% Th", "family": "dipole layers between amorphous silica and largely crystalline hafnia", "design": {"dopant": "Ba", "codopant": "Th", "share": 50}, "added_cations_1e14_per_cm2": {"Ba": 3.63, "Th": 3.63}, "method": "Learned potentials made this structure. NEP89 quenched the two films, and PET-MAD relaxed them, and then, with every mass set to 25 u, melted the middle of the stack at 5000 K, held it at 3200 K for 4.5 ps, cooled it to 1400 K in 9 ps and then to 100 K, and relaxed it. r²SCAN at 500 eV (PAW, Γ point, dipole correction) then relaxed it for up to 12 steps, towards 0.12 eV/Å. Atoms tagged 0 stayed where the potentials put them, and those tagged 2 moved as one body. The undoped stacks' and crystalline oxides' values were calculated beforehand in the DFT code, with the same PAW files. A threshold shift is the vacuum step of a blank, which is the same stack with a layer of HfO₂, less this stack's.", "check_against_measurements": "This method missed its check: for six elements, differences between mean shifts were 0.32 V off, where 0.25 was allowed and predicting no change gives 0.44. That supports a large change's direction, and not its size. The other quantities are unchecked. No measured shift was compared for Ba. No measured shift was compared for Th.", "limits": "There is no silicon channel, gate metal or fixed charge, and the layer was put at the interface by hand. The potentials have no explicit long-range electrostatics. PET-MAD's energies favour large dipoles more than r²SCAN's do, so it probably exaggerates differences between layers. The slab's free faces can set its gap. The melt's height is fixed by an assumed volume for each oxide, which the added thickness mostly repeats.", "note": "This is one small glass. Its step scatters from glass to glass by 0.6 to 1.2 V, depending on the layer, so only the mean of many is a prediction. A state's shares are as the DFT code divides it among the atoms, and another division would give other shares.", "zero_of_the_shifts": "The blank only adds HfO₂ to HfO₂, which should shift nothing, yet its vacuum step lies 0.26 ± 0.05 V from that of the stack with no layer, for an unknown cause. So the zero of these shifts is unsure by about that much, and those from the blank were mostly more negative than the measured ones.", "threshold_shift_of_all_cells_V": {"mean": -1.018, "standard_error": 0.074, "cells": 128, "mean_from_the_stack_with_no_layer": -0.753}, "r2SCAN": {"vacuum_step_hafnia_less_silica_eV": -0.674, "slab_gap_eV": 4.093, "highest_filled_state_shares": {"O": 0.95, "Si": 0.0, "Hf": 0.05, "Th": 0.0, "Ba": 0.0}, "lowest_empty_state_shares": {"O": 0.43, "Si": 0.0, "Hf": 0.49, "Th": 0.04, "Ba": 0.03}, "threshold_shift_V": -0.919, "largest_force_left_eV_per_angstrom": 0.321, "dopants": {"Ba": {"effective_coordination_number": 6.7, "oxygen_bond_angstrom": 2.809, "share_of_its_oxygens_on_Si": 0.28, "share_of_its_oxygens_on_Hf": 0.76}, "Th": {"effective_coordination_number": 5.74, "oxygen_bond_angstrom": 2.336, "share_of_its_oxygens_on_Si": 0.32, "share_of_its_oxygens_on_Hf": 0.76}}, "Si_O_Si_bridges": 42, "oxygens_on_one_Si": 12, "O_O_bonds": 0}, "structure_from_the_learned_potentials": {"cell_angstrom": [10.5, 10.5, 29.0], "elements": "O O O Si O Si O Si O O O Si Si O Si O Si O O Si O O O Si Si O O O Si Si O Si O Si O Si O Si O Si O O Si O Si O O O O Si O O O O O O O O O O Si O Si O Si O O O O O Si O O O O O Hf O Hf Hf Hf Hf O O O O Hf O O Hf O O Hf O O Hf O O Hf O O O Hf O O O O Hf O Hf Hf O O O Hf O Hf O Hf O Hf O O Hf O O O O O O O O O O Hf Hf O Hf O Hf O O Hf O O O Th O O O Ba O Th Ba Th O O O Th Ba O Ba O O", "tags": "00010110010111000001011011011100011010101001101101001010110000110101000111112111221121212222221222112111212122122211121211122221211211212212211211111111111111111111", "positions_angstrom": [[5.747, 2.725, 7.414], [1.735, 3.892, 5.445], [0.318, 4.396, 7.591], [6.224, 3.087, 8.955], [6.294, 5.914, 7.274], [4.867, 4.179, 11.387], [1.634, 3.727, 9.784], [0.259, 4.372, 5.964], [9.318, 0.576, 5.183], [7.116, 0.844, 12.621], [5.131, 6.697, 5.178], [9.647, 9.604, 10.353], [0.619, 4.849, 9.116], [1.909, 1.723, 11.78], [8.843, 1.992, 5.843], [10.344, 5.91, 5.561], [7.461, 5.685, 8.376], [9.013, 8.357, 5.823], [1.593, 8.544, 7.547], [6.992, 8.151, 10.115], [6.5, 4.325, 5.223], [5.676, 8.873, 9.489], [7.126, 9.585, 17.194], [5.953, 2.95, 5.824], [1.552, 7.957, 9.06], [6.884, 8.171, 11.703], [3.918, 0.04, 8.41], [9.837, 4.778, 10.165], [9.865, 5.002, 11.809], [4.249, 8.946, 8.758], [9.634, 3.344, 5.354], [9.035, 6.769, 6.025], [1.346, 0.962, 8.216], [1.904, 3.29, 11.326], [5.273, 5.599, 11.955], [6.416, 5.857, 5.644], [0.436, 8.722, 9.914], [2.049, 9.017, 6.065], [6.54, 1.826, 10.003], [10.226, 0.905, 8.246], [7.132, 6.593, 9.656], [4.352, 7.884, 7.517], [3.193, 3.701, 6.173], [1.289, 6.343, 9.115], [7.939, 4.739, 14.262], [0.735, 9.336, 5.207], [3.015, 8.371, 9.688], [8.701, 4.297, 12.819], [9.304, 1.963, 7.412], [5.999, 1.485, 11.568], [8.743, 6.346, 7.598], [9.842, 10.011, 7.52], [0.695, 4.038, 12.22], [4.4, 3.028, 5.26], [8.309, 8.988, 9.696], [3.531, 5.275, 6.654], [5.081, 3.95, 9.772], [3.811, 8.649, 13.126], [7.236, 1.981, 5.508], [2.794, 10.474, 6.172], [9.833, 9.723, 5.92], [7.792, 6.409, 5.07], [7.232, 0.174, 14.183], [8.003, 7.603, 18.265], [3.943, 6.858, 6.28], [9.8, 0.678, 9.805], [7.516, 4.09, 8.693], [9.83, 6.551, 12.051], [2.828, 7.73, 5.467], [3.059, 2.506, 7.295], [2.815, 0.906, 7.525], [4.683, 0.564, 11.631], [8.601, 3.967, 15.567], [4.666, 8.146, 17.981], [8.625, 0.625, 19.016], [0.881, 1.758, 15.338], [0.511, 5.757, 23.5], [7.597, 4.021, 18.566], [7.537, 7.808, 16.281], [4.164, 7.454, 19.767], [2.262, 8.422, 22.395], [7.51, 5.758, 23.5], [6.907, 2.019, 17.292], [3.266, 5.984, 18.573], [7.512, 7.01, 21.916], [5.926, 8.413, 20.298], [9.26, 8.421, 22.398], [6.002, 0.481, 19.182], [7.509, 4.286, 22.112], [5.757, 3.17, 22.402], [0.509, 9.536, 22.112], [9.259, 4.61, 23.927], [7.512, 0.505, 23.506], [7.508, 1.759, 21.924], [3.562, 6.112, 15.19], [0.51, 0.505, 23.506], [5.765, 9.858, 23.927], [2.26, 4.608, 23.93], [2.108, 0.161, 15.893], [4.744, 4.142, 17.355], [7.513, 9.539, 22.109], [5.476, 5.736, 19.882], [7.378, 2.153, 19.542], [9.002, 8.405, 20.308], [5.755, 1.802, 23.878], [3.341, 1.048, 14.322], [2.258, 7.05, 23.868], [0.381, 3.889, 19.641], [5.76, 7.053, 23.87], [4.009, 5.758, 23.498], [6.772, 3.98, 16.682], [4.007, 4.284, 22.11], [9.258, 9.857, 23.93], [9.262, 1.8, 23.878], [2.559, 7.794, 14.547], [10.098, 5.632, 19.316], [3.055, 0.102, 12.724], [2.258, 1.798, 23.881], [5.663, 0.444, 17.066], [5.758, 4.612, 23.924], [4.616, 6.494, 16.873], [5.604, 3.021, 20.208], [5.961, 0.567, 15.08], [2.258, 3.167, 22.405], [0.51, 7.009, 21.915], [4.011, 7.01, 21.915], [2.263, 9.856, 23.925], [6.611, 5.986, 16.971], [9.263, 7.051, 23.872], [2.433, 8.66, 16.271], [0.7, 0.03, 17.345], [0.51, 1.758, 21.923], [2.406, 3.485, 20.095], [2.512, 8.495, 20.193], [9.258, 3.17, 22.404], [4.23, 4.28, 19.354], [4.007, 1.759, 21.923], [5.763, 8.422, 22.396], [0.344, 3.022, 17.935], [4.012, 0.505, 23.505], [4.015, 9.538, 22.111], [9.171, 3.108, 20.328], [7.518, 9.389, 19.309], [0.51, 4.285, 22.113], [3.662, 0.744, 17.115], [7.421, 9.043, 14.183], [7.878, 6.004, 19.791], [6.373, 4.37, 14.607], [3.291, 3.956, 11.835], [7.948, 6.396, 14.317], [2.938, 3.575, 14.805], [1.499, 9.661, 13.939], [9.684, 1.533, 16.818], [3.168, 0.519, 19.759], [5.763, 7.297, 13.31], [8.619, 0.754, 14.811], [5.564, 7.754, 15.512], [9.655, 9.705, 11.949], [9.745, 8.109, 13.677], [9.884, 1.647, 12.807], [0.969, 6.828, 14.157], [0.503, 8.0, 18.378], [5.668, 2.977, 12.141], [9.444, 8.115, 15.906]]}, "structure_after_r2SCAN": {"cell_angstrom": [10.5, 10.5, 29.0], "elements": "O O O Si O Si O Si O O O Si Si O Si O Si O O Si O O O Si Si O O O Si Si O Si O Si O Si O Si O Si O O Si O Si O O O O Si O O O O O O O O O O Si O Si O Si O O O O O Si O O O O O Hf O Hf Hf Hf Hf O O O O Hf O O Hf O O Hf O O Hf O O Hf O O O Hf O O O O Hf O Hf Hf O O O Hf O Hf O Hf O Hf O O Hf O O O O O O O O O O Hf Hf O Hf O Hf O O Hf O O O Th O O O Ba O Th Ba Th O O O Th Ba O Ba O O", "tags": "00010110010111000001011011011100011010101001101101001010110000110101000111112111221121212222221222112111212122122211121211122221211211212212211211111111111111111111", "positions_angstrom": [[5.747, 2.725, 7.414], [1.735, 3.892, 5.445], [0.318, 4.396, 7.591], [6.197, 3.149, 8.927], [6.294, 5.914, 7.274], [4.837, 4.391, 11.272], [1.69, 3.88, 9.701], [0.259, 4.372, 5.964], [9.318, 0.576, 5.183], [7.109, 1.125, 12.554], [5.131, 6.697, 5.178], [9.64, 9.641, 10.311], [0.618, 4.937, 9.067], [1.847, 1.86, 11.534], [8.843, 1.992, 5.843], [10.344, 5.91, 5.561], [7.461, 5.685, 8.376], [9.013, 8.357, 5.823], [1.593, 8.544, 7.547], [7.022, 8.178, 10.105], [6.5, 4.325, 5.223], [5.699, 8.887, 9.47], [7.37, 10.531, 17.041], [5.953, 2.95, 5.824], [1.568, 8.017, 9.072], [6.959, 8.283, 11.692], [3.918, 0.04, 8.41], [9.82, 4.833, 10.069], [9.869, 5.139, 11.685], [4.268, 8.95, 8.754], [9.634, 3.344, 5.354], [9.035, 6.769, 6.025], [1.346, 0.962, 8.216], [1.912, 3.445, 11.232], [5.105, 5.887, 11.719], [6.416, 5.857, 5.644], [0.485, 8.829, 9.921], [2.049, 9.017, 6.065], [6.564, 1.93, 9.959], [10.226, 0.905, 8.246], [7.146, 6.609, 9.653], [4.352, 7.884, 7.517], [3.193, 3.701, 6.173], [1.26, 6.424, 9.085], [7.839, 5.036, 13.963], [0.735, 9.336, 5.207], [3.04, 8.383, 9.686], [8.647, 4.454, 12.607], [9.304, 1.963, 7.412], [6.014, 1.756, 11.516], [8.743, 6.346, 7.598], [9.842, 10.011, 7.52], [0.708, 4.192, 12.134], [4.4, 3.028, 5.26], [8.347, 8.972, 9.619], [3.531, 5.275, 6.654], [5.031, 4.043, 9.67], [3.732, 8.974, 12.901], [7.236, 1.981, 5.508], [2.794, 10.474, 6.172], [9.833, 9.723, 5.92], [7.792, 6.409, 5.07], [7.202, 0.654, 14.171], [7.936, 8.466, 18.282], [3.943, 6.858, 6.28], [9.77, 0.717, 9.785], [7.516, 4.09, 8.693], [9.932, 6.684, 11.911], [2.828, 7.73, 5.467], [3.059, 2.506, 7.295], [2.815, 0.906, 7.525], [4.673, 0.894, 11.527], [8.456, 4.414, 15.333], [4.863, 9.327, 17.596], [8.688, 1.757, 18.649], [0.827, 2.35, 15.056], [0.584, 6.924, 23.121], [7.747, 4.7, 17.996], [7.495, 8.654, 16.265], [4.23, 8.695, 19.429], [2.335, 9.589, 22.017], [7.582, 6.925, 23.121], [6.349, 2.852, 17.031], [3.25, 7.173, 18.347], [7.584, 8.177, 21.538], [5.968, 9.53, 19.986], [9.333, 9.588, 22.02], [6.073, 1.395, 19.024], [7.581, 5.453, 21.734], [5.83, 4.338, 22.023], [0.582, 10.704, 21.734], [9.331, 5.777, 23.549], [7.584, 1.673, 23.127], [7.581, 2.927, 21.546], [3.735, 6.763, 14.857], [0.583, 1.672, 23.128], [5.837, 11.026, 23.549], [2.333, 5.775, 23.551], [2.04, 0.724, 15.66], [4.562, 5.16, 17.179], [7.586, 10.706, 21.73], [5.458, 6.915, 19.527], [7.255, 3.025, 19.189], [9.341, 9.816, 19.958], [5.828, 2.969, 23.5], [3.245, 1.528, 14.094], [2.331, 8.217, 23.489], [0.374, 4.885, 19.288], [5.833, 8.22, 23.491], [4.082, 6.925, 23.119], [6.514, 4.738, 16.412], [4.079, 5.452, 21.731], [9.331, 11.024, 23.552], [9.334, 2.967, 23.5], [2.431, 8.289, 14.318], [10.032, 6.538, 18.84], [3.04, 0.446, 12.563], [2.33, 2.965, 23.502], [5.479, 0.986, 16.983], [5.83, 5.779, 23.545], [4.509, 7.482, 16.608], [5.775, 4.348, 19.866], [5.846, 0.94, 14.985], [2.331, 4.335, 22.026], [0.582, 8.177, 21.536], [4.083, 8.178, 21.536], [2.335, 11.023, 23.547], [6.524, 6.797, 16.82], [9.335, 8.218, 23.493], [2.614, 9.144, 16.067], [0.643, 0.724, 17.111], [0.582, 2.925, 21.544], [2.394, 4.595, 19.802], [2.544, 9.674, 19.826], [9.331, 4.337, 22.025], [4.172, 5.424, 19.144], [4.08, 2.926, 21.544], [5.836, 9.589, 22.017], [0.539, 3.726, 17.749], [4.085, 1.672, 23.127], [4.087, 10.705, 21.733], [9.13, 4.299, 19.988], [7.672, 10.361, 19.137], [0.583, 5.452, 21.734], [3.48, 1.422, 16.913], [7.641, 9.581, 14.213], [7.737, 6.573, 19.389], [6.23, 4.885, 14.32], [3.296, 4.065, 11.788], [7.885, 6.663, 13.864], [2.664, 4.24, 14.636], [1.415, 10.086, 13.81], [9.616, 2.365, 16.566], [2.177, 1.693, 19.307], [5.626, 7.476, 13.226], [8.484, 1.49, 14.728], [5.633, 8.476, 15.241], [9.599, 9.804, 11.893], [9.61, 8.218, 13.565], [9.88, 1.77, 12.631], [0.975, 7.068, 14.133], [0.532, 8.765, 18.21], [5.758, 3.287, 12.03], [9.361, 8.327, 15.824]]}, "run_times": ["melt and quench of 2 cells with the learned potential PET-MAD, 64 runs (164 atoms): 2,105 to 6,146 s each on 4 vCPUs (AMD EPYC, Intel Xeon).", "r²SCAN relaxation, 128 runs (164 atoms): 163 to 2,644 s each on 16 vCPUs (AMD EPYC, Intel Xeon).", "HSE06 single point, 4 runs (164 atoms): 470 to 730 s each on 16 vCPUs (AMD EPYC, Intel Xeon)."]}